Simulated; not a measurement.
{"material": "amorphous SiO₂/largely crystalline HfO₂ with an oxide layer of 50% Na and 50% Ti", "family": "dipole layers between amorphous silica and largely crystalline hafnia", "design": {"dopant": "Ti", "codopant": "Na", "share": 50}, "added_cations_1e14_per_cm2": {"Na": 3.63, "Ti": 3.63}, "method": "Learned potentials made this structure. NEP89 quenched the two films, and PET-MAD relaxed them, and then, with every mass set to 25 u, melted the middle of the stack at 5000 K, held it at 3200 K for 4.5 ps, cooled it to 1400 K in 9 ps and then to 100 K, and relaxed it. r²SCAN at 500 eV (PAW, Γ point, dipole correction) then relaxed it for up to 12 steps, towards 0.12 eV/Å. Atoms tagged 0 stayed where the potentials put them, and those tagged 2 moved as one body. The undoped stacks' and crystalline oxides' values were calculated beforehand in the DFT code, with the same PAW files. A threshold shift is the vacuum step of a blank, which is the same stack with a layer of HfO₂, less this stack's.", "check_against_measurements": "This method missed its check: for six elements, differences between mean shifts were 0.32 V off, where 0.25 was allowed and predicting no change gives 0.44. That supports a large change's direction, and not its size. The other quantities are unchecked. No measured shift was compared for Na. Measured with Ti alone, in other stacks: about +0.25 V for 1 nm of its oxide (Maeng et al., Applied Physics Letters 96, 082905, 2010).", "limits": "There is no silicon channel, gate metal or fixed charge, and the layer was put at the interface by hand. The potentials have no explicit long-range electrostatics. PET-MAD's energies favour large dipoles more than r²SCAN's do, so it probably exaggerates differences between layers. The slab's free faces can set its gap. The melt's height is fixed by an assumed volume for each oxide, which the added thickness mostly repeats.", "note": "This is one small glass. Its step scatters from glass to glass by 0.6 to 1.2 V, depending on the layer, so only the mean of many is a prediction. A state's shares are as the DFT code divides it among the atoms, and another division would give other shares.", "zero_of_the_shifts": "The blank only adds HfO₂ to HfO₂, which should shift nothing, yet its vacuum step lies 0.26 ± 0.05 V from that of the stack with no layer, for an unknown cause. So the zero of these shifts is unsure by about that much, and those from the blank were mostly more negative than the measured ones.", "threshold_shift_of_all_cells_V": {"mean": -0.97, "standard_error": 0.075, "cells": 127, "mean_from_the_stack_with_no_layer": -0.704}, "r2SCAN": {"vacuum_step_hafnia_less_silica_eV": 0.147, "slab_gap_eV": 2.703, "highest_filled_state_shares": {"O": 0.95, "Si": 0.0, "Hf": 0.05, "Na": 0.0, "Ti": 0.0}, "lowest_empty_state_shares": {"O": 0.18, "Si": 0.02, "Hf": 0.0, "Na": 0.0, "Ti": 0.79}, "threshold_shift_V": -1.77, "largest_force_left_eV_per_angstrom": 0.099, "dopants": {"Na": {"effective_coordination_number": 4.19, "oxygen_bond_angstrom": 2.422, "share_of_its_oxygens_on_Si": 0.56, "share_of_its_oxygens_on_Hf": 0.56}, "Ti": {"effective_coordination_number": 4.06, "oxygen_bond_angstrom": 1.849, "share_of_its_oxygens_on_Si": 0.4, "share_of_its_oxygens_on_Hf": 0.47}}, "Si_O_Si_bridges": 42, "oxygens_on_one_Si": 11, "O_O_bonds": 0}, "structure_from_the_learned_potentials": {"cell_angstrom": [10.5, 10.5, 28.0], "elements": "O Si O Si O O O Si Si Si Si O O O O O O O Si O O O O O O O O Si Si O O O Si Si Si Si O O O O O Si O Si Si O O Si O O O Si Si Si O O Si O O O O O O O O O O Si Si O O Si O O O O Hf O Hf O Hf O O O O O O O Hf O O O O Hf O Hf Hf Hf Hf Hf O O O O O O O O Hf Hf O O O O O O O O Hf Hf O O Hf O Hf O O Hf O Hf O Hf O O Hf O Hf O Hf Hf O Hf O O Na Ti Ti Na Ti Ti O O O O O O Na O Na O O O", "tags": "111000110111011110001100110111010010110011110001111000000001000001000001122112111111121221121221221122221211112111222112122222222112112122121122111111111111111111", "positions_angstrom": [[9.928, 3.33, 10.141], [2.449, 0.797, 14.655], [6.466, 2.48, 9.642], [8.991, 2.382, 6.128], [5.299, 9.043, 7.027], [9.316, 6.219, 5.042], [9.541, 0.594, 14.298], [9.263, 2.108, 10.93], [4.609, 7.704, 7.61], [1.609, 6.416, 12.136], [5.454, 0.67, 13.349], [1.503, 0.306, 13.38], [9.418, 9.768, 7.389], [10.355, 1.552, 11.931], [7.365, 5.314, 9.743], [2.99, 6.779, 11.286], [4.156, 5.241, 9.464], [3.86, 3.095, 7.915], [1.38, 1.75, 6.487], [6.755, 5.609, 5.034], [3.945, 0.931, 13.966], [4.492, 7.774, 9.227], [10.026, 8.776, 5.041], [5.055, 3.831, 5.775], [5.52, 1.432, 11.875], [8.682, 1.089, 9.766], [8.08, 2.36, 7.482], [4.29, 6.598, 10.362], [0.381, 4.617, 10.003], [0.718, 7.71, 11.778], [10.437, 7.407, 7.239], [7.952, 2.508, 11.803], [5.292, 5.45, 5.708], [2.692, 6.386, 6.059], [2.616, 0.826, 9.128], [8.342, 5.941, 8.667], [5.95, 4.157, 11.68], [9.922, 5.689, 9.244], [0.071, 2.704, 6.4], [8.96, 0.892, 5.423], [1.778, 4.143, 9.284], [10.406, 0.32, 12.984], [0.876, 5.136, 11.467], [9.802, 8.274, 11.246], [9.948, 10.167, 5.891], [8.339, 5.241, 7.227], [8.464, 3.611, 5.209], [7.492, 1.575, 8.763], [2.305, 10.006, 15.63], [9.661, 9.635, 12.136], [6.492, 1.454, 14.283], [4.161, 2.634, 6.393], [5.199, 0.071, 7.542], [8.218, 5.172, 5.608], [0.951, 0.298, 5.888], [2.693, 2.35, 5.721], [10.4, 7.28, 5.608], [2.547, 5.174, 7.152], [3.906, 0.121, 8.52], [10.177, 8.733, 9.694], [8.208, 7.57, 8.508], [5.4, 6.366, 7.075], [3.919, 6.022, 5.024], [6.625, 0.3, 8.249], [1.715, 1.569, 8.05], [2.285, 0.586, 10.586], [4.995, 1.237, 6.416], [9.597, 8.398, 8.239], [3.162, 4.442, 8.48], [3.12, 7.67, 6.953], [1.366, 6.71, 5.207], [6.408, 2.68, 11.274], [5.099, 4.263, 17.226], [1.804, 9.668, 22.971], [1.805, 6.17, 22.976], [5.603, 9.803, 19.282], [6.677, 2.851, 17.691], [1.802, 2.667, 22.972], [5.684, 8.127, 14.863], [7.557, 4.889, 18.037], [4.232, 0.802, 18.885], [8.16, 2.61, 19.06], [10.182, 3.874, 17.084], [7.096, 3.54, 15.774], [5.55, 1.023, 17.302], [4.209, 4.42, 20.962], [10.016, 8.466, 17.095], [9.459, 4.426, 20.961], [2.955, 7.919, 22.547], [3.786, 8.176, 14.225], [9.149, 3.599, 14.38], [9.462, 7.918, 20.962], [0.447, 0.882, 17.343], [2.951, 0.918, 22.544], [6.73, 0.921, 21.158], [1.397, 9.529, 17.441], [0.369, 9.668, 21.442], [5.62, 6.17, 21.446], [6.124, 6.247, 17.504], [9.219, 8.064, 18.928], [9.456, 0.924, 20.959], [1.484, 4.42, 21.157], [9.495, 9.672, 22.91], [9.493, 2.672, 22.912], [7.459, 7.652, 18.079], [9.497, 6.17, 22.918], [8.21, 9.916, 18.87], [6.244, 6.275, 15.397], [9.449, 1.011, 18.75], [8.262, 1.916, 15.03], [6.734, 4.421, 21.156], [10.156, 6.218, 19.134], [2.955, 2.348, 18.552], [0.229, 2.695, 19.298], [4.205, 0.919, 20.962], [7.056, 6.169, 22.975], [4.246, 9.671, 22.92], [5.062, 6.014, 19.174], [6.665, 9.736, 17.578], [8.201, 0.92, 22.544], [2.895, 9.948, 18.527], [4.246, 6.167, 22.915], [8.205, 7.919, 22.546], [1.489, 7.919, 21.156], [2.952, 4.417, 22.546], [7.053, 2.672, 22.973], [6.736, 7.918, 21.158], [5.616, 2.671, 21.446], [7.055, 9.668, 22.972], [1.388, 2.811, 17.329], [0.19, 9.6, 19.285], [5.617, 9.669, 21.447], [5.378, 2.722, 19.333], [0.24, 8.499, 14.509], [0.366, 2.67, 21.443], [8.107, 1.232, 16.947], [8.203, 4.42, 22.545], [1.48, 0.919, 21.155], [3.898, 4.281, 18.821], [0.368, 6.171, 21.446], [2.269, 4.619, 17.751], [9.348, 4.328, 18.826], [4.211, 7.925, 20.965], [4.243, 2.669, 22.914], [6.818, 9.016, 11.259], [8.081, 4.954, 14.846], [2.081, 7.963, 14.841], [0.677, 5.909, 16.778], [7.034, 5.749, 11.523], [9.256, 8.171, 15.45], [2.017, 7.657, 16.567], [5.316, 8.357, 16.776], [1.85, 6.382, 13.718], [7.55, 9.007, 15.497], [5.564, 6.844, 11.344], [8.457, 7.395, 11.364], [4.68, 3.253, 15.126], [5.8, 9.603, 13.229], [2.896, 9.454, 11.99], [9.112, 6.364, 15.513], [2.185, 2.162, 15.493], [7.653, 5.556, 13.194]]}, "structure_after_r2SCAN": {"cell_angstrom": [10.5, 10.5, 28.0], "elements": "O Si O Si O O O Si Si Si Si O O O O O O O Si O O O O O O O O Si Si O O O Si Si Si Si O O O O O Si O Si Si O O Si O O O Si Si Si O O Si O O O O O O O O O O Si Si O O Si O O O O Hf O Hf O Hf O O O O O O O Hf O O O O Hf O Hf Hf Hf Hf Hf O O O O O O O O Hf Hf O O O O O O O O Hf Hf O O Hf O Hf O O Hf O Hf O Hf O O Hf O Hf O Hf Hf O Hf O O Na Ti Ti Na Ti Ti O O O O O O Na O Na O O O", "tags": "111000110111011110001100110111010010110011110001111000000001000001000001122112111111121221121221221122221211112111222112122222222112112122121122111111111111111111", "positions_angstrom": [[9.901, 3.319, 10.085], [2.381, 0.776, 14.621], [6.442, 2.485, 9.613], [8.991, 2.382, 6.128], [5.299, 9.043, 7.027], [9.316, 6.219, 5.042], [9.498, 0.631, 14.245], [9.241, 2.113, 10.905], [4.609, 7.704, 7.61], [1.554, 6.388, 12.125], [5.375, 0.652, 13.283], [1.462, 0.287, 13.33], [9.418, 9.768, 7.389], [10.343, 1.574, 11.898], [7.33, 5.317, 9.708], [2.929, 6.748, 11.254], [4.159, 5.241, 9.454], [3.86, 3.095, 7.915], [1.38, 1.75, 6.487], [6.755, 5.609, 5.034], [3.885, 0.925, 13.94], [4.468, 7.771, 9.222], [10.026, 8.776, 5.041], [5.055, 3.831, 5.775], [5.443, 1.469, 11.834], [8.665, 1.081, 9.752], [8.08, 2.36, 7.482], [4.251, 6.596, 10.361], [0.363, 4.602, 9.988], [0.668, 7.684, 11.773], [10.437, 7.407, 7.239], [7.917, 2.506, 11.764], [5.292, 5.45, 5.708], [2.692, 6.386, 6.059], [2.551, 0.712, 9.108], [8.342, 5.941, 8.667], [5.925, 4.163, 11.654], [9.913, 5.688, 9.235], [0.071, 2.704, 6.4], [8.96, 0.892, 5.423], [1.768, 4.155, 9.273], [10.371, 0.332, 12.942], [0.83, 5.1, 11.461], [9.776, 8.284, 11.229], [9.948, 10.167, 5.891], [8.339, 5.241, 7.227], [8.464, 3.611, 5.209], [7.481, 1.58, 8.759], [2.2, 9.99, 15.591], [9.624, 9.657, 12.089], [6.471, 1.353, 14.208], [4.161, 2.634, 6.393], [5.199, 0.071, 7.542], [8.218, 5.172, 5.608], [0.951, 0.298, 5.888], [2.693, 2.35, 5.721], [10.4, 7.28, 5.608], [2.547, 5.174, 7.152], [3.906, 0.121, 8.52], [10.19, 8.729, 9.68], [8.208, 7.57, 8.508], [5.4, 6.366, 7.075], [3.919, 6.022, 5.024], [6.625, 0.3, 8.249], [1.715, 1.569, 8.05], [2.155, 0.331, 10.519], [4.995, 1.237, 6.416], [9.597, 8.398, 8.239], [3.162, 4.442, 8.48], [3.12, 7.67, 6.953], [1.366, 6.71, 5.207], [6.373, 2.685, 11.244], [4.939, 4.233, 17.142], [1.611, 9.642, 22.889], [1.612, 6.144, 22.893], [5.422, 9.781, 19.185], [6.508, 2.82, 17.617], [1.609, 2.641, 22.889], [5.575, 8.078, 14.76], [7.402, 4.865, 17.927], [4.06, 0.791, 18.808], [7.985, 2.589, 18.979], [10.008, 3.833, 16.996], [6.951, 3.5, 15.677], [5.382, 1.001, 17.212], [4.016, 4.394, 20.879], [9.874, 8.423, 17.025], [9.266, 4.399, 20.878], [2.762, 7.892, 22.464], [3.664, 8.171, 14.143], [9.03, 3.607, 14.301], [9.269, 7.891, 20.88], [0.286, 0.856, 17.26], [2.758, 0.892, 22.462], [6.537, 0.894, 21.076], [1.234, 9.517, 17.386], [0.176, 9.642, 21.36], [5.427, 6.143, 21.364], [5.961, 6.212, 17.426], [9.045, 8.033, 18.851], [9.263, 0.898, 20.877], [1.291, 4.394, 21.075], [9.302, 9.646, 22.828], [9.3, 2.646, 22.829], [7.288, 7.621, 18.003], [9.304, 6.143, 22.835], [8.042, 9.883, 18.783], [6.098, 6.227, 15.31], [9.278, 0.982, 18.674], [8.185, 1.908, 14.996], [6.541, 4.395, 21.073], [9.984, 6.187, 19.049], [2.778, 2.331, 18.488], [0.056, 2.671, 19.207], [4.012, 0.893, 20.879], [6.863, 6.143, 22.892], [4.053, 9.644, 22.837], [4.901, 5.983, 19.085], [6.489, 9.71, 17.51], [8.008, 0.894, 22.461], [2.711, 9.946, 18.484], [4.053, 6.141, 22.832], [8.012, 7.893, 22.463], [1.296, 7.893, 21.073], [2.759, 4.391, 22.463], [6.86, 2.645, 22.89], [6.543, 7.892, 21.075], [5.423, 2.645, 21.363], [6.862, 9.642, 22.89], [1.229, 2.79, 17.265], [0.013, 9.576, 19.199], [5.424, 9.642, 21.364], [5.208, 2.698, 19.243], [0.122, 8.465, 14.455], [0.173, 2.644, 21.36], [7.96, 1.204, 16.882], [8.01, 4.394, 22.463], [1.287, 0.893, 21.072], [3.733, 4.258, 18.741], [0.175, 6.144, 21.363], [2.115, 4.594, 17.647], [9.175, 4.303, 18.744], [4.018, 7.899, 20.882], [4.05, 2.643, 22.832], [6.761, 9.005, 11.188], [7.958, 4.927, 14.814], [1.964, 7.952, 14.8], [0.533, 5.896, 16.743], [6.993, 5.752, 11.5], [9.127, 8.123, 15.385], [1.888, 7.647, 16.516], [5.175, 8.338, 16.648], [1.781, 6.338, 13.702], [7.429, 8.95, 15.375], [5.514, 6.848, 11.346], [8.423, 7.42, 11.311], [4.47, 3.272, 15.087], [5.644, 9.578, 13.083], [2.97, 9.391, 12.068], [8.995, 6.318, 15.493], [2.093, 2.145, 15.436], [7.602, 5.628, 13.155]]}, "run_times": ["melt and quench of 2 cells with the learned potential PET-MAD, 64 runs (162 atoms): 1,758 to 5,861 s each on 4 vCPUs (AMD EPYC, Intel Xeon).", "r²SCAN relaxation, 127 runs (162 atoms): 90 to 885 s each on 16 vCPUs (AMD EPYC, Intel Xeon).", "HSE06 single point, 4 runs (162 atoms): 445 to 780 s each on 16 vCPUs (AMD EPYC, Intel Xeon)."]}